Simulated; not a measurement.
{"material": "amorphous Co₈₀B₁₃Hf₇", "nominal_atomic_percent": {"B": 13.0, "Co": 80.0, "Hf": 7.0}, "how_its_cells_were_made": "The learned potential PET-OMat-S 1.0 cooled 4 melts of about 100 atoms (starting temperature 2500 to 2800 K) at 70 to 78 K/ps, with its pressure corrected to DFT's, to 45% of their starting temperature, and then to 300 K in a few ps. VASP, in r²SCAN at one k-point, with collinear spin from a ferromagnetic start, then relaxed each glass's atoms and volume at 0 K. So fast a quench leaves more disorder than a real glass has, and the composition may really crystallise or unmix.", "cell": "Number 1 of 4. One cell's values scatter about the glass's.", "atoms_in_the_cell": {"B": 13, "Co": 79, "Hf": 7}, "structure": {"method": "A learned potential's quench, relaxed in r²SCAN by VASP.", "cubic_cell_side_angstrom": 10.233, "positions_angstrom": {"B": [[4.28, 8.95, 4.09], [5.55, 10.02, 6.45], [6.74, 6.6, 2.0], [6.42, 2.66, 7.74], [7.47, 9.08, 3.65], [1.33, 1.04, 5.62], [0.77, 6.85, 4.22], [2.46, 10.08, 8.44], [7.93, 4.0, 1.54], [5.84, 5.75, 3.21], [9.86, 3.66, 8.48], [9.57, 8.93, 6.18], [8.13, 3.77, 4.54]], "Co": [[6.87, 3.89, 9.45], [2.4, 6.12, 3.14], [8.75, 9.7, 7.88], [8.42, 2.22, 8.19], [2.61, 8.36, 7.35], [3.22, 8.33, 2.61], [3.44, 6.24, 6.76], [6.74, 2.43, 5.55], [6.81, 0.71, 7.51], [9.06, 2.94, 2.94], [6.56, 8.49, 7.75], [6.76, 6.1, 8.67], [2.04, 3.73, 3.52], [7.5, 9.28, 5.68], [6.04, 7.31, 0.29], [9.24, 7.92, 4.45], [0.06, 3.56, 4.9], [5.82, 8.22, 2.84], [6.06, 4.78, 1.31], [4.53, 7.65, 8.52], [7.45, 9.69, 1.56], [3.97, 4.37, 5.37], [1.78, 5.33, 5.27], [10.22, 7.96, 8.31], [0.83, 1.66, 3.64], [6.01, 1.54, 9.6], [4.57, 2.27, 4.09], [2.73, 4.54, 1.34], [9.17, 3.39, 0.12], [2.55, 7.94, 4.88], [4.7, 8.33, 6.02], [0.87, 10.01, 7.12], [9.74, 9.25, 0.58], [0.89, 2.77, 1.43], [9.39, 1.17, 1.51], [1.85, 6.47, 8.61], [6.25, 4.73, 4.91], [5.89, 6.44, 6.56], [4.44, 6.59, 4.36], [1.69, 8.81, 9.7], [5.57, 0.09, 4.57], [9.36, 5.64, 4.95], [3.05, 2.2, 2.12], [2.56, 1.65, 7.66], [2.63, 4.05, 7.49], [7.4, 1.0, 3.44], [8.41, 7.19, 6.83], [7.84, 5.26, 3.08], [4.42, 6.44, 1.8], [0.01, 7.03, 0.28], [7.25, 2.1, 1.19], [9.25, 5.74, 8.86], [3.4, 0.74, 10.07], [1.03, 4.6, 9.78], [2.51, 2.58, 5.45], [0.42, 5.1, 7.15], [4.79, 2.94, 0.85], [0.5, 2.61, 7.01], [3.18, 0.02, 6.06], [8.44, 7.66, 2.13], [5.97, 9.51, 9.86], [4.34, 4.35, 3.04], [4.41, 2.67, 8.61], [7.03, 7.06, 4.6], [9.41, 9.83, 3.12], [8.08, 5.81, 0.58], [2.55, 2.88, 9.94], [3.89, 8.51, 0.39], [4.73, 1.8, 6.45], [0.67, 7.35, 6.2], [8.08, 0.46, 9.81], [5.34, 4.27, 7.23], [0.68, 7.88, 2.5], [6.52, 3.16, 3.12], [2.25, 6.8, 0.8], [4.47, 10.07, 8.14], [8.11, 8.01, 9.57], [0.86, 9.51, 4.72], [3.03, 0.42, 3.87]], "Hf": [[0.45, 1.24, 9.31], [8.05, 4.42, 6.89], [4.2, 5.25, 9.48], [4.99, 0.38, 2.01], [1.67, 10.2, 1.76], [9.05, 1.19, 5.63], [0.06, 5.24, 2.18]]}}, "density": {"method": "The volume that VASP's r²SCAN gave after the learned potential's quench.", "known_error": "Against 31 measured amorphous metals it was 3% high on average, and its root-mean-square error in a change was 9%.", "g_per_cm3": 9.37}}